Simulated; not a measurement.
{"formula": "Ni3Pt", "space_group": "Pm-3m", "property": "core-level shift in X-ray photoemission", "of": {"line": "Ni 2p", "reference": "NiAl, in space group 221"}, "method": {"name": "r²SCAN without spin–orbit coupling, with a core electron lifted to the Fermi level on one atom in a supercell of 64 atoms, and the valence electrons relaxed (ΔSCF). Our own script subtracts the reference crystal's result", "program": "VASP 6.6.1", "known_error": "Our only tests on magnets were ten lines of Fe, Co, Ni, NiO, Co₃Sn₂S₂, CuBi₂O₄ and VN (to which r²SCAN gives moments), of which divalent Cu's lay 1.5 eV below the measured one, and the others from 0.7 below to 0.4 above, while in ionic oxides without moments most lines were about 1 eV too high."}, "notes": ["A positive shift is a higher binding energy than the reference's. The initial-state part is from the level's depth in the ground state, and the screening part is positive where the hole is screened less well than in the reference. Satellites, vibrations and surfaces are left out.", "The level's depth is from the crystal's own cell, and the screening part from two runs of the supercell with the same settings, with the hole and without. There the hole's atom is a species of its own, and the others may have softer PAW files.", "The reference was calculated at its measured structure.", "The remaining notes are on the crystal's structure and ground state.", "r²SCAN can give a metal moments that are too large, or that the real one lacks, and can choose the wrong order."], "caution": "Some of these results are doubtful; see the notes after them.", "structure": {"cell": {"a": 3.623}, "sites": [["Ni", "3c", 0, 0.5, 0.5], ["Pt", "1a", 0, 0, 0]], "relaxed_in": "r²SCAN", "starting_structure": "a calculated one from the Materials Project"}, "values": {"binding_energy_from_the_fermi_level_eV": 851.97, "binding_energy_shift_eV": -0.83, "initial_state_part_eV": 0.08, "screening_part_eV": -0.91, "counted_from": "the Fermi level", "reference_counted_from": "the Fermi level"}, "ground_state": {"method": "r²SCAN", "program": "our DFT code", "energy_above_hull_meV_per_atom": 0, "magnetic_order": "ferromagnetic"}, "notes_on_the_results": {"notes": ["The spins were started in the crystal's ferromagnetic order. The reference, NiAl, is calculated with no moments allowed, so any shift includes what the moments themselves do. The calculated moment on Ni, if it is real, would split the line into a multiplet. That is left out, since the level is averaged over both spins, so a spectrum's tallest peak may lie elsewhere. The hole changes its atom's valence moment from 0.9 to 0.0 μB. A real line then has satellites, and this is the energy of its best screened part."]}, "run_times": {"this_property": ["VASP, r²SCAN ground state with its core levels, 2 runs: 33 s (2 atoms, 8,788 k-points) and 1.7 min (4 atoms, 4,394 k-points, spin-polarised) on 16 vCPUs.", "VASP, r²SCAN ΔSCF core-level binding energy from a ground state and a core-hole run, 2 runs: 3.7 min (32 atoms, 4×4×4 k-mesh) and 33 min (64 atoms, 3×3×3 k-mesh, spin-polarised) on 16 vCPUs (AMD EPYC).", "Together these used 10 vCPU-hours.", "Its runs, timed or not, include those on its reference."]}}